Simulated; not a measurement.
{"step": "Hf(cyclo[CCHCHCHCH])(CH3)2(Cp)* → Hf(CH3)2(Cp)* + cyclo[CCHCHCHCH]*", "abbreviations": {"Cp": "cyclopentadienyl, C5H5"}, "face": "HfN(100)", "about": "Part of a network of reactions for the thermal atomic layer deposition of HfN on itself. The slab was cut from the crystal at rev-vdW-DF2's lattice (a = 4.529 Å), and is 6.9 Å thick, with its lowest 50% of atoms held and Hf and N outermost. In rev-vdW-DF2 it had the lowest surface energy of 6 endings with the film's own formula, of 6 low-index faces that aren't polar, each in its smallest cell. In rev-vdW-DF2's tests of this slab with Cl, CO and an adatom, a finer k-mesh than the energies' moved an energy of adsorption by up to 0.02 eV (1.1%), a wider cell (where the site was the same) by 0.01 eV (0.6%), and more held layers by 0.07 eV (3.0%), where the percentages are of those energies' mean size. Its low work function can bring the program's warning of density in the vacuum, but 7.5 Å more vacuum moved the energies of NH₃, NH₂ and Br by at most 0.001 eV (0.1% of their binding). Vibrations are taken on a rigid slab, so by the reduced mass the stretch of a bond to one of its N, other than H's, can be a quarter or more too low.", "method": "Plane-wave PAW DFT in our DFT code. rev-vdW-DF2 made the structures and vibrations, from starts that learned potentials proposed, and r²SCAN+rVV10, optB88-vdW and RPBE are single points on those structures. optB88-vdW is close kin to rev-vdW-DF2, so their agreement shows little, and RPBE has no dispersion, so it binds large fragments too weakly. A star marks what is adsorbed. Each fragment is alone in its cell on a clean face, where a film that grows is crowded and rough. Energies are electronic, with no zero-point energy unless they say so. The slab is Hf60N60, with its lowest 60 atoms held, in a cell of 1.54 nm² by 27.5 Å, with a dipole correction. Its k-mesh is 2×2 shifted for structures and 3×3 shifted for energies, which are extrapolated from a Gaussian smearing of 0.2 eV. Each energy had a search for lower electronic states. rev-vdW-DF2's also tested for a magnet, and the other methods have spin only where it found one. Wavenumbers are with the slab held still, so by the reduced mass the stretch of a bond to one of its atoms is too low, by up to about half where that atom is much the lighter. Reactants and products are each at their lowest found, and apart, from runs that aren't among those timed here. Atoms count as bonded within 1.22 times the sum of their covalent radii plus 0.1 Å, and hollows of different stacking aren't told apart.", "search": "The learned potential PET-MAD began 32 scans, and refined the lowest, which it also tried at 24 other places. Another learned potential climbed from 32 copies of the lowest tops. DFT tried 1 of the lowest paths, and a lower one may exist. Moves between sites and conformers are taken to be faster than the step. One calculator jumped between all these structures, which is the likely cause of any warning on its trajectory's energy.", "known_errors": ["Against 15 barriers of small molecules on Ru, Rh, Ir and NiAl, derived from measurements (three are those of functionals that match molecular beams, one of them RPBE), the mean absolute error was 0.41 eV (46% of the mean size) in rev-vdW-DF2, 0.50 (55%) in r²SCAN+rVV10, 0.35 (39%) in optB88-vdW and 0.16 (18%) in RPBE. On average rev-vdW-DF2 put the 7 from the gas 0.56 eV (77%) too low, the 5 splittings on the surface 0.29 eV (31%) too low and the 3 recombinations 0.28 eV (22%) too high. In rev-vdW-DF2, 29 differences between them of over 0.2 eV (0.87 on average) were 58% off, and 86% had the right sign. So rev-vdW-DF2 missed our pass mark (0.2 eV and 25%, with differences under 50% off and 85% right in sign). RPBE met it. Trends between faces are barely tested. No measured case had a halogen, a precursor or a large ligand, or was on Mo or a silicide.", "In all 26 whole reactions that were checked against tabulated enthalpies (of metal halides, carbonyls and RuO₄), all four methods put the way from the gaseous precursor to the film too far uphill, by a mean 1.6 to 1.9 eV a molecule (47% to 57% of the mean size). Their spread doesn't show this error, and how it's shared among the steps is unknown.", "A random 162 steps were searched again on PET-MAD alone, about three times as hard and from another seed. In rev-vdW-DF2 its top was over 0.1 eV lower (about 14% of a typical barrier) in 24, and that much higher in 11. Only 10 of the lower ones were converged saddles that lead to the products, and those were at most 0.5 eV lower.", "As a test of the program alone, VASP made r²SCAN+rVV10 single points on the same structures for 1099 steps of smaller fragments without spin. Its barriers differed from our DFT code's by a mean 0.004 eV (0.6% of their mean size), and by at most 0.03."], "outcome": "The top is a saddle that was converged on DFT's forces, with a negative curvature along its mode. DFT relaxations from its two sides gave the structures before and after it. Those could stop at 0.05 eV/Å, so either may be a shelf and no true minimum.", "top_above_the_reactants_eV": {"rev-vdW-DF2": 2.39, "r²SCAN+rVV10": 2.56, "optB88-vdW": 2.37, "RPBE": 1.93, "range": "0.63 eV, 27% of their mean size (0.19 eV without RPBE)"}, "reaction_energy_eV": {"rev-vdW-DF2": 0.36, "r²SCAN+rVV10": 0.31, "optB88-vdW": 0.35, "RPBE": 0.12, "range": "0.24 eV, 84% of their mean size (0.05 eV without RPBE)", "signs": "agree"}, "rates": {"about": "By transition-state theory, at kT/h over the highest in free energy of the top and the two sides, with no tunnelling, diffusion or count of equivalent paths. Where two fragments meet, a constant is per site, and is to be multiplied by both coverages. The adsorbate's atoms vibrate harmonically on a rigid slab, with imaginary modes and those under 50 cm⁻¹ raised to that, which understates the entropy of what is loosely bound.", "°C": [200, 300, 400], "forward": {"rev-vdW-DF2_zero_point_change_to_the_top_eV": -0.01, "rev-vdW-DF2_prefactor_over_the_top_at_300_°C_per_s": "7.1e+12", "log10_rate_constant_per_s": {"rev-vdW-DF2": [-12.5, -8.1, -5.0], "r²SCAN+rVV10": [-14.3, -9.5, -6.2], "optB88-vdW": [-12.3, -7.9, -4.8], "RPBE": [-7.6, -4.0, -1.5], "range": [6.7, 5.5, 4.7], "range_without_RPBE": [2.0, 1.6, 1.4]}}, "backward": {"rev-vdW-DF2_zero_point_change_to_the_top_eV": 0.07, "rev-vdW-DF2_prefactor_over_the_top_at_300_°C_per_s": "7.0e+11", "log10_rate_constant_per_s": {"rev-vdW-DF2": [-10.6, -6.7, -4.0], "r²SCAN+rVV10": [-12.8, -8.6, -5.6], "optB88-vdW": [-10.4, -6.6, -3.9], "RPBE": [-8.2, -4.7, -2.3], "range": [4.6, 3.9, 3.3], "range_without_RPBE": [2.4, 2.0, 1.7]}}}, "in_rev-vdW-DF2": {"apart": {"Hf(cyclo[CCHCHCHCH])(CH3)2(Cp)*": "Hf to 4 Hf and 1 N; C to 1 Hf (×4)", "Hf(CH3)2(Cp)*": "Hf to 4 Hf and 1 N; C to 1 Hf (×2); H to 1 Hf (×2)", "cyclo[CCHCHCHCH]*": "C to 1 Hf (×3)"}, "along_the_path": {"before": {"eV_against_the_top_on_the_structures_mesh": -1.23, "parting_Hf1–C23_Å": 2.47, "bonded": "C to 1 Hf (×2); H to 1 Hf"}, "top": {"eV_against_the_top_on_the_structures_mesh": 0.0, "parting_Hf1–C23_Å": 2.46, "bonded": "Hf to 2 Hf; C to 1 Hf (×3)"}, "after": {"eV_against_the_top_on_the_structures_mesh": -1.44, "parting_Hf1–C23_Å": 5.83, "bonded": "Hf to 4 Hf and 1 N; C to 1 Hf (×6); H to 1 Hf (×2); C to 2 Hf"}}, "at_the_top": {"bonds_to_the_slab_Å": {"Hf1–Hf(s)": [3.22, 3.34], "C2–Hf(s)": [2.52], "C6–Hf(s)": [2.5], "C20–Hf(s)": [2.31]}, "own_bonds_Å": {"Hf1–C2": 2.36, "Hf1–C6": 2.32, "Hf1–H9": 2.31, "Hf1–C10": 2.57, "Hf1–C12": 2.58, "C10–C12": 1.42, "Hf1–C14": 2.54, "C12–C14": 1.42, "Hf1–C16": 2.52, "C14–C16": 1.42, "Hf1–C18": 2.54, "C10–C18": 1.42, "C16–C18": 1.42, "Hf1–C21": 2.51, "C20–C21": 1.43, "Hf1–C23": 2.46, "C21–C23": 1.45, "C23–C25": 1.44, "C20–C27": 1.44, "C25–C27": 1.39}, "bader_charge_e": -1.05, "bader_charges_e": {"Hf1": 1.94, "C2": -0.61, "C6": -0.63, "C10": -0.15, "C12": -0.15, "C14": -0.13, "C16": -0.15, "C18": -0.14, "C20": -0.44, "C21": -0.24, "C23": -0.29, "C25": -0.08, "C27": -0.07}, "work_function_eV": {"clean": 2.87, "with_it": 2.88}, "d_band_centre_of_the_bonded_atoms_when_clean_eV": 1.44, "largest_move_of_a_slab_atom_Å": 0.26, "wavenumbers_cm-1": "29i 42 59 63 69 82 110 120 177 201 209 226 237 247 252 265 278 308 320 332 375 396 426 489 533 566 585 589 610 625 636 652 704 744 756 778 788 818 825 829 836 860 866 886 989 997 998 1011 1039 1053 1054 1103 1122 1148 1183 1186 1234 1257 1304 1348 1357 1360 1365 1375 1389 1396 1415 1415 1425 2823 2847 2917 2920 2995 3010 3029 3047 3055 3059 3071 3093 3137 3148 3157", "structure_Å": "Hf1 0.00 0.00 2.83; C2 -2.33 -0.16 2.46; H3 -2.79 -1.16 2.56; H4 -3.08 0.52 2.04; H5 -2.24 0.23 3.50; C6 2.15 0.73 2.37; H7 2.56 1.66 1.92; H8 2.95 -0.02 2.44; H9 1.95 1.09 3.40; C10 -0.23 -2.52 3.30; H11 -0.79 -3.19 2.65; C12 1.17 -2.26 3.25; H13 1.89 -2.71 2.57; C14 1.49 -1.40 4.34; H15 2.48 -1.02 4.58; C16 0.30 -1.14 5.06; H17 0.21 -0.52 5.95; C18 -0.76 -1.83 4.42; H19 -1.80 -1.84 4.73; C20 0.32 3.30 2.35; C21 -0.69 2.41 2.83; H22 -1.64 2.21 2.31; C23 -0.44 2.01 4.19; H24 -1.19 1.67 4.91; C25 0.74 2.74 4.58; H26 1.23 2.66 5.55; C27 1.17 3.50 3.50; H28 2.08 4.11 3.50; Hf(s) -1.78 -0.04 0.00; Hf(s) 1.34 0.74 0.00; Hf(s) 0.53 3.85 0.12"}}, "notes": ["Whatever has over nine atoms other than H is in a wider cell than the rest. Each energy is taken against its own cell's clean slab."], "run_times": ["a search for a fragment's poses with the learned potential PET-MAD (148 atoms): 1,592 s on 16 vCPUs (AMD EPYC).", "a search for a step's saddles with the learned potential PET-MAD (148 atoms): 2,543 s on 16 vCPUs (AMD EPYC).", "rev-vdW-DF2 search for a saddle and its ends in our DFT code, with the learned potential PET-MAD choosing the steps (148 atoms): 4,286 s on 16 vCPUs (Intel Xeon).", "rev-vdW-DF2 relaxation of a slab in our DFT code (120 atoms): 125 s on 16 vCPUs (AMD EPYC).", "a run of our DFT code that needed more memory, 2 runs (120 to 148 atoms): 345 to 370 s each on 16 vCPUs (AMD EPYC).", "rev-vdW-DF2 single point on a slab in our DFT code, with a search for lower electronic states, 2 runs (120 to 148 atoms): 595 to 1,102 s each on 32 vCPUs (AMD EPYC, Intel Xeon).", "r²SCAN+rVV10 single point on a slab in our DFT code, with a search for lower electronic states, 2 runs (120 to 148 atoms): 994 to 1,996 s each on 16 vCPUs (Intel Xeon).", "optB88-vdW single point on a slab in our DFT code, with a search for lower electronic states, 2 runs (120 to 148 atoms): 323 to 376 s each on 16 vCPUs (AMD EPYC, Intel Xeon).", "RPBE single point on a slab in our DFT code, with a search for lower electronic states, 2 runs (120 to 148 atoms): 221 to 226 s each on 16 vCPUs (Intel Xeon).", "rev-vdW-DF2 single point on a slab in our DFT code, with a search for lower electronic states (120 atoms): 122 s on 16 vCPUs (AMD EPYC).", "searches for saddles and their ends with a learned potential, and not DFT (148 atoms): 36 s on one shared H100.", "rev-vdW-DF2 force constants of an adsorbate by finite differences in our DFT code, 5 runs (148 atoms): 1,408 to 3,572 s each on 16 vCPUs (AMD EPYC, Intel Xeon)."]}